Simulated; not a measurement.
{"subject": "SiGe with Pb on 6.25% of the Ge sites (1.5×10²¹ cm⁻³)", "series": ["Dopants on 6.25% of the Ge sites of SiGe (1.5×10²¹ cm⁻³)", "Pb on Ge in SiGe"], "host": {"name": "SiGe", "space_group": "F-43m", "conventional_vectors_ang": {"a": [5.547, 0.0, 0.0], "b": [0.0, 5.547, 0.0], "c": [0.0, 0.0, 5.547]}, "about": "Its lattice was relaxed beforehand in our DFT code, with r²SCAN. It's an ordered model of an alloy whose real crystals are usually disordered.", "conduction_edge_at": "0.83 of the way from Γ to X", "valence_edge_at": "Γ"}, "cell": {"about": "One neutral dopant in a periodic cell with the undoped lattice, so the dopants form an ordered array, all of them substitutional, with no pairs, clusters or compensating defects. It doesn't show whether so much can be dissolved, or how much of it would be active in a real sample. In particular, one neutral dopant can't form a negative DX centre by taking another's electron.", "formula": "Ge15Si16Pb", "nearest_dopants_apart_ang": 9.6, "vectors_ang": [[-5.547, 5.547, 5.547], [5.547, -5.547, 5.547], [5.547, 5.547, -5.547]]}, "structure": {"method": "r²SCAN in VASP 6.6.1 (our patched build), on a k-mesh of 3×3×3, through Γ, with our own optimiser. PBEsol first relaxed 6 starts with no symmetry in a cell of 64 atoms: the dopant on its site, with its neighbours moved out or in, with a bond broken in either of two ways, and shaken. r²SCAN then relaxed the lowest few there, each with the symmetry that it nearly had, and the best once more with no symmetry and a bond stretched. The lowest, and up to three others that might be lower at this concentration, were then relaxed in this cell. A form with less symmetry is taken only if it's lower by about 0.03 eV. In r²SCAN, a dopant whose valence differs from the replaced atom's began with a moment, and unless one is given lost it, or was lower without it. A hybrid's own relaxation, which wasn't run, might trap a carrier that this leaves free.", "site": "Ge site, beside 4 Si", "point_group": "-43m", "keeps_the_site's_symmetry": true, "dopant's_move_ang": 0.0, "bonds_ang": ["Si 2.575", "Si 2.575", "Si 2.575", "Si 2.575"], "the_replaced_atom's_bonds_ang": ["Si 2.402", "Si 2.402", "Si 2.402", "Si 2.402"], "atoms_near_the_dopant_ang": ["Pb 0.000 0.000 0.000", "Si 1.486 -1.486 -1.486", "Si -1.486 -1.486 1.486", "Si -1.486 1.486 -1.486", "Si 1.486 1.486 1.486", "Ge 0.000 -2.801 2.801", "Ge 0.000 2.801 -2.801", "Ge -2.801 0.000 2.801", "Ge 2.801 2.801 0.000", "Ge 2.801 0.000 2.801", "Ge -2.801 2.801 0.000", "Ge 0.000 2.801 2.801", "Ge 0.000 -2.801 -2.801", "Ge 2.801 0.000 -2.801", "Ge 2.801 -2.801 0.000", "Ge -2.801 0.000 -2.801", "Ge -2.801 -2.801 0.000"]}, "lattice_strain": {"method": "r²SCAN in VASP 6.6.1 (our patched build): the doped cell's stress, less the undoped cell's and corrected for the plane waves' cutoff and the forces left on its atoms, over the host's stiffness. This is the strain that would free the cell, to first order, averaged over the dopant's orientations. It includes the free carriers' own effect. The bands below are at the undoped lattice, and the gap's further change is the undoped host's under this strain, in r²SCAN.", "known_error": "Against measured lattices, for 17 dopants in Si, Ge, diamond, GaAs, GaSb and two oxides, the median error in the strain over the dopants' density was 0.25 Å³, or 9%, with every sign right, which passed our check. In those oxides, Nb's in SrTiO₃ was 1% too large, and Sn's in In₂O₃ 37% too small. It has no layered host.", "mean_linear_strain_percent": 0.674, "linear_strain_over_the_dopants'_density_ang3": 4.6, "gap's_further_change_eV": 0.031}, "bands": {"method": "Each method is a self-consistent run in VASP 6.6.1 (our patched build) on the structure above, with a Gaussian smearing of 0.08 eV and no spin–orbit coupling. Our own script unfolds its orbitals by projecting them on the host's Bloch states. A doped cell's band edge is where most of the weight of the host's edge state has gone, so the dopant's own states may lie in the gap beyond it. Where the dopant splits degenerate states, an edge or valley is the mean of those that fold onto one k-point of the cell. Changes are from the same cell with no dopant, and an edge's own shift is against the mean potential at the cores of the host's atoms beyond the dopant's neighbours. A share on an atom is that of the weight within all the atoms' spheres. Carriers count as free where over half of their orbital (or 35%, if that gives a whole number of them) lies on the host's few states nearest the edge, or nearly all on its nearest dozen, and the edge itself holds some. Two filled orbitals that share one such state evenly count as one. The plane waves reach 330 eV, with the PAW files Ge_GW, Pb_d_GW and Si_GW. HSE06 takes Pb_d for the dopant. The array folds host states near the conduction edge onto each other, and the dopant's self-consistent potential mixes them. The scattering potential is the root-mean-square matrix element between those that first become nearly level, about 0.07 eV from the edge and 1.13 Å⁻¹ apart, times the cell's volume. Where a second band is nearly level at the same wavevector, the mean includes the element with it too, which may be zero by symmetry. In the Born approximation the rate of scattering between them goes as its square. It isn't a mobility, and says nothing of scattering between other states. It's left out where the dopant mixes them strongly with further levels.", "known_error": "For 11 isovalent dopants in tetrahedral hosts and In₂O₃, HSE06's change of gap, with the lattice free, always had the measured sign, and a median error of 0.02 eV, or 18% (15 to 34% in the meta-GGAs). It missed our check on the differences between one host's dopants. In our tests on F in ZnO and Al in Si, a cutoff of 620 eV with finer grids moved the meta-GGAs' change of gap, Fermi level and mass by at most 1%. For Al in 54 atoms of Si, a finer k-mesh moved HSE06's by 3%, 1% and under 1%. The array's shape matters. For 147 dopants in two shapes of cell, scaled to one concentration, r²SCAN's change of gap differed by a median of 0.012 eV (28% of it), and for one in ten by over 0.04 eV, or more than its own size.", "HSE06, a screened hybrid": {"k_mesh": "2×2×2, shifted off Γ", "spin": "It was run without spin.", "outcome": "It gives no free carriers.", "undoped_gap_eV": 1.091, "gap_change_eV": -0.094, "conduction_edge": {"shift_eV": -0.004, "weight_kept_percent": 97, "on_the_dopant_percent": 4.3}, "valence_edge": {"shift_eV": 0.09, "weight_kept_percent": 95, "on_the_dopant_percent": 6.4}, "gap_between_the_cell's_filled_and_empty_bands_at_the_k_points_run_eV": 0.913, "next_valleys": [{"band": "conduction", "at": "L", "from_the_edge_when_undoped_eV": 0.426, "change_eV": 0.029}], "conduction_band_at_the_level_that_one_electron_for_each_dopant_would_reach": {"slope_over_the_undoped_band's": 1.01, "at_each_pair_of_k_points": [1.01, 1.01, 1.01, 1.01], "with_only_the_seven_nearest_put_down_to_the_array": 1.0, "with_the_array's_own_slowing": 0.99, "weight_kept_percent": 96, "on_the_dopant_percent": 3.8, "mostly_in_its_shell": "s", "on_the_replaced_atom_when_undoped_percent": 3.3}, "scattering_potential_for_electrons_eV_ang3": 52.0, "notes": ["The cell's own gap is narrower than that between these edges, since other states lie between them."]}, "r²SCAN, a meta-GGA": {"k_mesh": "6×6×6, shifted off Γ", "spin": "It was run without spin.", "outcome": "It gives no free carriers.", "undoped_gap_eV": 0.774, "gap_change_eV": -0.09, "conduction_edge": {"shift_eV": -0.001, "weight_kept_percent": 97, "on_the_dopant_percent": 4.7}, "valence_edge": {"shift_eV": 0.089, "weight_kept_percent": 95, "on_the_dopant_percent": 6.4}, "gap_between_the_cell's_filled_and_empty_bands_at_the_k_points_run_eV": 0.598, "next_valleys": [{"band": "conduction", "at": "L", "from_the_edge_when_undoped_eV": 0.421, "change_eV": 0.026}], "conduction_band_at_the_level_that_one_electron_for_each_dopant_would_reach": {"slope_over_the_undoped_band's": 1.01, "at_each_pair_of_k_points": [1.01, 1.01, 1.01, 1.01], "with_only_the_seven_nearest_put_down_to_the_array": 1.0, "with_the_array's_own_slowing": 0.98, "weight_kept_percent": 95, "on_the_dopant_percent": 4.2, "mostly_in_its_shell": "s", "on_the_replaced_atom_when_undoped_percent": 3.2}, "scattering_potential_for_electrons_eV_ang3": 51.0, "notes": ["The cell's own gap is narrower than that between these edges, since other states lie between them."]}, "TASK, a meta-GGA made for band gaps": {"k_mesh": "6×6×6, shifted off Γ", "spin": "It was run without spin.", "outcome": "It gives no free carriers.", "undoped_gap_eV": 1.105, "gap_change_eV": -0.109, "conduction_edge": {"shift_eV": -0.012, "weight_kept_percent": 95, "on_the_dopant_percent": 5.1}, "valence_edge": {"shift_eV": 0.097, "weight_kept_percent": 95, "on_the_dopant_percent": 6.6}, "gap_between_the_cell's_filled_and_empty_bands_at_the_k_points_run_eV": 0.872, "next_valleys": [{"band": "conduction", "at": "L", "from_the_edge_when_undoped_eV": 0.541, "change_eV": 0.03}], "conduction_band_at_the_level_that_one_electron_for_each_dopant_would_reach": {"slope_over_the_undoped_band's": 1.01, "at_each_pair_of_k_points": [1.02, 1.01, 1.01, 1.01], "with_only_the_seven_nearest_put_down_to_the_array": 1.0, "with_the_array's_own_slowing": 0.98, "weight_kept_percent": 94, "on_the_dopant_percent": 4.5, "mostly_in_its_shell": "s", "on_the_replaced_atom_when_undoped_percent": 3.2}, "scattering_potential_for_electrons_eV_ang3": 63.0, "notes": ["The cell's own gap is narrower than that between these edges, since other states lie between them."]}, "LAK, a meta-GGA made for gaps and bonding": {"k_mesh": "6×6×6, shifted off Γ", "spin": "It was run without spin.", "outcome": "It gives no free carriers.", "undoped_gap_eV": 1.112, "gap_change_eV": -0.102, "conduction_edge": {"shift_eV": -0.003, "weight_kept_percent": 96, "on_the_dopant_percent": 4.9}, "valence_edge": {"shift_eV": 0.099, "weight_kept_percent": 95, "on_the_dopant_percent": 6.8}, "gap_between_the_cell's_filled_and_empty_bands_at_the_k_points_run_eV": 0.931, "next_valleys": [{"band": "conduction", "at": "L", "from_the_edge_when_undoped_eV": 0.45, "change_eV": 0.021}], "conduction_band_at_the_level_that_one_electron_for_each_dopant_would_reach": {"slope_over_the_undoped_band's": 1.01, "at_each_pair_of_k_points": [1.01, 1.01, 1.01, 1.01], "with_only_the_seven_nearest_put_down_to_the_array": 1.0, "with_the_array's_own_slowing": 0.98, "weight_kept_percent": 95, "on_the_dopant_percent": 4.3, "mostly_in_its_shell": "s", "on_the_replaced_atom_when_undoped_percent": 3.3}, "scattering_potential_for_electrons_eV_ang3": 54.0, "notes": ["The cell's own gap is narrower than that between these edges, since other states lie between them."]}, "agreement": "The methods agree on the number of free carriers. At the undoped lattice the gap narrows in HSE06, r²SCAN, TASK and LAK."}, "run_times": ["PBEsol relaxation of a doped cell in VASP, 6 runs (64 atoms): 205 to 351 s each on 8 vCPUs (AMD EPYC).", "r²SCAN relaxation of a doped cell in VASP (64 atoms): 345 s on 16 vCPUs (Intel Xeon).", "r²SCAN relaxation of a doped cell in VASP (64 atoms): 590 s on 32 vCPUs (Intel Xeon).", "r²SCAN relaxation of a doped cell in VASP (32 atoms): 269 s on 8 vCPUs (AMD EPYC).", "r²SCAN stress of the doped cell in VASP (32 atoms): 283 s on 8 vCPUs (Intel Xeon).", "r²SCAN stress of the undoped cell in VASP (32 atoms): 295 s on 8 vCPUs (AMD EPYC).", "r²SCAN bands of the doped cell in VASP (32 atoms): 429 s on 8 vCPUs (AMD EPYC).", "r²SCAN bands of the undoped cell in VASP (32 atoms): 483 s on 8 vCPUs (AMD EPYC).", "TASK bands of the doped cell in VASP (32 atoms): 438 s on 8 vCPUs (AMD EPYC).", "TASK bands of the undoped cell in VASP (32 atoms): 493 s on 8 vCPUs (AMD EPYC).", "LAK bands of the doped cell in VASP (32 atoms): 479 s on 8 vCPUs (AMD EPYC).", "LAK bands of the undoped cell in VASP (32 atoms): 402 s on 8 vCPUs (AMD EPYC).", "HSE06 bands of the doped cell in VASP (32 atoms): 510 s on 16 vCPUs (Intel Xeon).", "HSE06 bands of the undoped cell in VASP (32 atoms): 467 s on 16 vCPUs (Intel Xeon)."]}